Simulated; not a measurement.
{"formula": "Sr5As3F", "space_group": "I4/mcm", "property": "dielectric response", "method": {"name": "r²SCAN perturbation theory for the field, and r²SCAN+rVV10 finite displacements for the vibrations, at 0 K", "program": "dft", "known_error": "In our tests against measurements, in r²SCAN, electronic permittivities of main-group and closed-shell compounds were typically 4% too high (65 crystals), and static ones from 20 to 40 were 16% off (20, mostly measured at room temperature)."}, "notes": ["In our tests on crystals that have gaps under 1.5 eV and no Pb or Bi, the electronic permittivity was up to 40% off.", "The indices and the reflectance, at normal incidence, hold well below the gap and above the vibrations, and the polarisability is by Clausius and Mossotti's relation. A single permittivity is a mean over directions, and the single index and the reflectance follow from the mean electronic permittivity. The principal indices are listed lowest first, and the birefringence is their spread.", "Tensors have x along a and y in the plane of a and b, and a Born tensor is that of the atom at its site's listed position, with a row for each direction of the field. An element's sites are numbered in the structure's order.", "The listed frequencies are harmonic, at Γ and transverse, with each degenerate set given once. Stability away from Γ wasn't calculated.", "The remaining notes are on the crystal's structure and ground state.", "The gap in r²SCAN+rVV10 is typically 20 to 30% too narrow, by our tests."], "caution": "Some of these results are doubtful; see the notes after them.", "values": {"static_permittivity": 24.0, "electronic_permittivity": 7.43, "ionic_permittivity": 16.5, "refractive_index": 2.73, "principal_refractive_indices": [2.654, 2.762, 2.762], "birefringence": 0.108, "reflectance_below_the_gap": 0.215, "electronic_polarisability_Å3_per_formula_unit": 41.4, "static_permittivity_tensor": [[25.0, 0, 0], [0, 25.0, 0], [0, 0, 22.0]], "electronic_permittivity_tensor": [[7.63, 0, 0], [0, 7.63, 0], [0, 0, 7.04]], "born_charges_e": [{"site": "Sr1", "mean": 2.32, "tensor": [[2.35, -0.04, 0], [0.04, 2.35, 0], [0, 0, 2.26]]}, {"site": "Sr2", "mean": 2.35, "tensor": [[2.38, -0.11, 0.08], [-0.11, 2.38, 0.08], [0.06, 0.06, 2.29]]}, {"site": "As1", "mean": -3.19, "tensor": [[-3.03, 0, 0], [0, -3.03, 0], [0, 0, -3.53]]}, {"site": "As2", "mean": -3.23, "tensor": [[-3.47, 0.19, 0], [0.19, -3.47, 0], [0, 0, -2.75]]}, {"site": "F", "mean": -2.05, "tensor": [[-1.89, 0, 0], [0, -1.89, 0], [0, 0, -2.39]]}], "infrared_active_frequencies_cm-1": [64, 71, 77, 86, 103, 116, 118, 139, 154, 171, 172, 262, 310], "permittivity_that_each_adds": [5.12, 1.63, 3.16, 2.6, 0.18, 0.13, 0.19, 2.29, 0.02, 0.42, 0.17, 0.42, 0.22], "other_optical_frequencies_cm-1": [25, 64, 64, 68, 70, 73, 77, 84, 97, 101, 106, 117, 123, 131, 138, 145, 148, 160, 162, 192, 198, 207, 261, 311], "highest_polar_longitudinal_frequency_cm-1": 327}, "structure": {"cell": {"a": 8.471, "c": 14.182}, "sites": [["Sr", "4c", 0, 0, 0], ["Sr", "16l", 0.1532, 0.6532, 0.1377], ["As", "4a", 0, 0, 0.25], ["As", "8h", 0.3456, 0.8456, 0], ["F", "4b", 0, 0.5, 0.25]], "relaxed_in": "r²SCAN+rVV10", "starting_structure": "a guess, made by putting other elements into another crystal's structure, and relaxing or resizing it with learned potentials"}, "ground_state": {"method": "r²SCAN+rVV10", "program": "dft", "energy_above_hull_meV_per_atom": 0, "magnetic_order": "none"}, "notes_on_the_results": {"notes": ["The least direct gap is only 1.27 eV in r²SCAN+rVV10, whose gaps are usually too narrow, so the electronic permittivity and the figures that grow with it may be too large. In our tests r²SCAN's ε∞ was 7% above measurement in GaAs, but 29% in Cu₂O, whose band edge has d states.", "Of the 16.5 that the ions add to the mean permittivity, 5.12 comes from the vibration at 64 cm⁻¹ (kinetic energy 60% Sr and 39% As), 3.16 from that at 77 cm⁻¹ (67% Sr and 33% As) and 2.60 from that at 86 cm⁻¹ (54% Sr and 46% As). The polar vibrations' mean frequency, weighted by what each adds and taken over inverse squares, is 79 cm⁻¹.", "The lowest optical vibration's kinetic energy is 100% Sr, and the highest one's 92% F.", "The structure's symmetry forbids piezoelectricity."]}, "run_times": {"this_property": ["r²SCAN+rVV10 finite-difference Γ-point phonons with their ground state (18 atoms, 75 k-points): 2.5 min on 16 vCPUs (AMD EPYC).", "r²SCAN DFPT permittivity and Born charges with their ground state (18 atoms, 75 k-points, further k-points of its own for the field's response): 55 s on 16 vCPUs (AMD EPYC).", "Together these used 55 vCPU-minutes."]}}